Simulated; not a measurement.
{"formula": "RaSr2As2", "space_group": "P-3m1", "property": "relaxed structure and formation energy", "method": {"name": "r²SCAN+rVV10", "program": "dft", "known_error": "On compounds with a large volume per atom in our tests, it missed measured formation enthalpies by 0.06 eV per atom and volumes by 1.7% on average."}, "notes": ["A learned potential took the relaxation's first steps, and DFT finished it. No distortion of lower symmetry was looked for, except any that an order of spins or orbitals brings, so the crystal may be unstable against one.", "The values with spin–orbit coupling rest on a further run, with no atom moved. All the others leave it out.", "The hull is built from a list of measured and predicted phases of these elements, in the same method. Most of those were relaxed by a learned potential and then loosely by DFT, which in a few left the potential's cell as it was.", "The formation energy is relative to bcc Ra, fcc Sr (ferromagnetic in r²SCAN+rVV10, unlike the real metal; the moments lower that metal by about 8 meV per Sr atom) and grey As.", "Our list of phases has no other structure of this formula, so none was compared.", "Nearly all the compounds of Ra from which the hull is built are copies of like elements' compounds, so a missing competing phase is likelier than usual.", "Radium has no stable isotope, so this crystal is radioactive.", "The gap in r²SCAN+rVV10 is typically 20 to 30% too narrow, by our tests."], "values": {"formation_energy_eV_per_atom": -1.307, "energy_above_hull_meV_per_atom": 0, "cohesive_energy_eV_per_atom": 3.64, "band_gap_eV": 1.71, "gap_is_direct": true, "least_direct_gap_eV": 1.71, "density_g_per_cm3": 4.9, "volume_Å3_per_atom": 37.34, "magnetic_order": "none", "formation_energy_with_spin_orbit_eV_per_atom": -1.309, "band_gap_with_spin_orbit_eV": 1.7, "least_direct_gap_with_spin_orbit_eV": 1.7, "dimensions_of_bonding": 3, "is_polar": false, "nearest_neighbours_Å": {"Sr–As": 3.09, "Ra–As": 3.6}, "neighbours": {"Ra": "6 As at 3.60 Å [RaAs₆ octahedron]", "Sr": "4 As (3 at 3.09 and 1 at 3.23 Å) [SrAs₄ tetrahedron, angles 106 to 112°]", "As": "4 Sr (3 at 3.09 and 1 at 3.23 Å) and 3 Ra at 3.60 Å"}, "shortest_distances_of_other_pairs_Å": {"Sr–Sr": 3.79}, "lowest_mixture_of_other_formulas": [{"formula": "Sr3As2", "space_group": "Pnma", "share_of_atoms": 0.667, "formation_energy_eV_per_atom": -1.357, "structure_is_by_analogy": true}, {"formula": "Ra3As2", "space_group": "I-42d", "share_of_atoms": 0.333, "formation_energy_eV_per_atom": -1.184, "structure_is_by_analogy": true}], "energy_above_that_mixture_meV_per_atom": -8}, "structure": {"cell": {"a": 5.133, "c": 8.185}, "sites": [["Ra", "1a", 0, 0, 0], ["Sr", "2d", "1/3", "2/3", 0.3555], ["As", "2d", "1/3", "2/3", 0.7503]], "relaxed_in": "r²SCAN+rVV10", "before_relaxation": {"source": "a guess, made by putting other elements into another crystal's structure, with its cell estimated from like compounds, by learned potentials and a fit to DFT's volumes", "space_group": "P-3m1", "cell": {"a": 5.166, "c": 8.199}, "sites": [["Ra", "1a", 0, 0, 0], ["Sr", "2d", "1/3", "2/3", 0.3535], ["As", "2d", "1/3", "2/3", 0.7479]]}}, "notes_on_the_results": {"notes": ["Through its 6 As, Ra shares edges with 6 Ra and 6 Sr, and corners with 12 Sr. Through its 4 As, Sr shares edges with 3 Ra and 3 Sr, and corners with 6 Ra and 6 Sr (Sr–As–Sr 112°).", "The relaxed crystal is itself among the listed phases, one built by analogy with a form of BaMg₂As₂.", "No moments survive from a start with parallel spins.", "The band gap is direct, at M."]}, "run_times": {"relaxation_and_ground_state": ["The learned potential PET-MAD, first guess at the structure, which DFT may not use (5 atoms): 8 s on 4 vCPUs (AMD EPYC).", "r²SCAN+rVV10 single point, 2 runs (5 atoms): 14 s (36 k-points) and 43 s (75 k-points, spin-polarised) on 4 vCPUs (Intel Xeon).", "r²SCAN+rVV10 relaxation (5 atoms, 75 k-points, 7 steps): 78 s on 4 vCPUs (Intel Xeon).", "r²SCAN+rVV10 relaxation (5 atoms, 243 k-points, 2 steps): 13 s on 16 vCPUs (Intel Xeon).", "r²SCAN+rVV10 single point with band energies, 2 runs (5 atoms, 75 k-points): 14 s (bands at 11 k-points) and 24 s (bands at 64 k-points) on 4 vCPUs (Intel Xeon).", "r²SCAN+rVV10+SOC single point with band energies (5 atoms, 36 k-points, bands at 8 k-points): 59 s on 4 vCPUs (Intel Xeon).", "Together these used 19 vCPU-minutes."]}}